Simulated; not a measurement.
{"formula": "NiP2O7", "space_group": "P-1", "property": "effective masses", "method": {"name": "r²SCAN+U without spin–orbit coupling or phonons, as the bare bands' conductivity masses, averaged over each edge's carriers at 300 K", "program": "The DFT code and BoltzTraP2 26.3.1"}, "notes": ["A carrier's mass is the harmonic mean over directions.", "The distance to the next band is the least at one k-point, among the states within 0.1 eV of the edge.", "A density-of-states mass is that of one band with both spins which would hold as many carriers.", "The moments are held in their order, which a real crystal may have lost at 300 K. Another order, even of nearly the same energy, can halve or double a heavy mass.", "Values are capped at 50 mₑ. A heavier mass is only rough, and the interpolation's noise can make it far too light.", "These masses can depend strongly on the U, and with the same U two codes differed by a quarter in one of our tests. Real carriers in such a crystal may hop as small polarons, which are left out.", "Coordinates of k are in the reciprocal axes of the conventional cell.", "The remaining notes are on the crystal's structure and ground state.", "In our tests on oxides, the gap in r²SCAN with a U missed measured ones by 0.5 eV on average, and was about as often too wide as too narrow.", "r²SCAN+U can choose the wrong magnetic order, or give one to a crystal that really has none."], "caution": "Some of these results are doubtful; see the notes after them.", "values": {"electron_mass_mₑ": 3.5, "electron_masses_by_direction_mₑ": {"at 4° from a": 1.5, "at 8° from the normal to the ab plane": 5.8, "at 8° from the normal to the ac plane": "over 50"}, "electron_density_of_states_mass_mₑ": 3.7, "effective_density_of_conduction_states_at_300_K_per_cm3": 1.8e+20, "conduction_bottom_at": "zone-boundary point k = (0.5, −0.5, 0)", "distance_to_the_next_conduction_band_of_its_spin_eV": 0.02, "distance_to_the_conduction_bottom_of_the_other_spin_eV": "over 5", "hole_mass_mₑ": 5.6, "hole_masses_by_direction_mₑ": {"at 17° from [011]": 3.0, "at 8° from [1−11]": 6.2, "at 12° from [110]": 22}, "hole_density_of_states_mass_mₑ": 3.8, "effective_density_of_valence_states_at_300_K_per_cm3": 1.9e+20, "valence_top_at": "zone-boundary point k = (0, 0.5, 0)", "distance_to_the_next_valence_band_of_its_spin_eV": 0.06, "distance_to_the_valence_top_of_the_other_spin_eV": 0.18}, "structure": {"cell": {"a": 6.441, "b": 6.516, "c": 6.695, "alpha": 89.3, "beta": 113.36, "gamma": 94.08}, "sites": [["Ni", "2i", 0.1045, 0.357, 0.2044], ["P", "2i", 0.2216, 0.8524, 0.2454], ["P", "2i", 0.3487, 0.6137, 0.6572], ["O", "2i", 0.0603, 0.6688, 0.1305], ["O", "2i", 0.118, 0.0527, 0.2378], ["O", "2i", 0.1917, 0.6619, 0.7643], ["O", "2i", 0.2522, 0.4145, 0.5248], ["O", "2i", 0.3494, 0.7938, 0.4927], ["O", "2i", 0.4002, 0.9054, 0.1509], ["O", "2i", 0.4091, 0.4007, 0.1879]], "relaxed_in": "r²SCAN+U (U = 2.4 eV on Ni)", "starting_structure": "a calculated one from the Alexandria database"}, "ground_state": {"method": "r²SCAN+U", "program": "dft", "energy_above_hull_meV_per_atom": 222, "magnetic_order": "ferromagnetic"}, "notes_on_the_results": {"notes": ["Electrons, whose edge lies at the zone-boundary point k = (0.5, −0.5, 0): 1.48 mₑ at 4° from a, 5.83 at 8° from the normal to the ab plane and 56 at 8° from the normal to the ac plane, with a harmonic mean of 3.48. Their density-of-states mass, that of one band with both spins which would hold as many carriers as all their valleys do, is 3.68 mₑ. At the edge's own wavevector, the next band of its spin lies 0.08 eV higher. Among the states within 0.1 eV of the edge, that vertical distance falls to about 0.02 eV. The other spin's edge lies about 6.28 eV higher.", "The gap of these bands, 0.29 eV, is well under HSE06's, 1.12, but HSE06 can overstate the gaps of such compounds, so either may be the nearer.", "The real crystal may be a metal, without these band edges.", "The remaining notes are on the crystal's structure and ground state.", "Another structure of this formula, one from the Materials Project in space group P2_1, lies 30 meV per atom below the crystal."], "on_the_method": {"known_error": "We have no test on magnets or on bands as narrow as its electrons' and holes', whose masses depend strongly on the functional and the U, and whose real carriers often hop as small polarons."}}, "run_times": {"this_property": ["r²SCAN+U single point with band energies, 5 runs (20 atoms, 150 k-points, spin-polarised): from 52 s (bands at 118 k-points) to 75 s (bands at 320 k-points) on 16 vCPUs (Intel Xeon), summing to 5.2 min.", "BoltzTraP2, band interpolation and Boltzmann transport (20 atoms, 8 bands, 498 irreducible k-points): 9 s on 4 vCPUs (Intel Xeon).", "Together these used 84 vCPU-minutes."]}}